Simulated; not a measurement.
{"material": "amorphous SiO₂/largely crystalline HfO₂ with an oxide layer of Ti, at 3.6×10¹⁴ cations/cm²", "family": "thinner and thicker dipole layers between amorphous silica and largely crystalline hafnia", "design": {"dopant": "Ti", "codopant": null, "share": 50, "cations": 4}, "added_cations_1e14_per_cm2": {"Ti": 3.63}, "method": "Learned potentials made this structure. NEP89 quenched the two films, and PET-MAD relaxed them, and then, with every mass set to 25 u, melted the middle of the stack at 5000 K, held it at 3200 K for 4.5 ps, cooled it to 1400 K in 9 ps and then to 100 K, and relaxed it. r²SCAN at 500 eV (PAW, Γ point, dipole correction) then relaxed it for up to 12 steps, towards 0.12 eV/Å. Atoms tagged 0 stayed where the potentials put them, and those tagged 2 moved as one body. The undoped stacks' and crystalline oxides' values were calculated beforehand in the DFT code, with the same PAW files. A threshold shift is the vacuum step of a blank, which is the same stack with a layer of HfO₂, less this stack's. The blank's layer has as many cations as this one. What HSE06 adds to the blank is taken from a blank with eight. No cell was tested for whether bonds still join the silica to the hafnia.", "check_against_measurements": "At this dose the method failed its check. With La, Al and Y, mean shifts from the blank were 0.165 V off, where predicting no shift gives 0.166, though the three came out in the measured order. From the stack with no layer, which wasn't the check's zero, they were 0.05 V off. The measured values were interpolated or scaled from other doses, and the other elements and quantities are unchecked at this one. Measured with Ti alone, in other stacks: about +0.25 V for 1 nm of its oxide (Maeng et al., Applied Physics Letters 96, 082905, 2010).", "limits": "There is no silicon channel, gate metal or fixed charge, and the layer was put at the interface by hand. The potentials have no explicit long-range electrostatics. PET-MAD's energies favour large dipoles more than r²SCAN's do, so it probably exaggerates differences between layers. The slab's free faces can set its gap. The melt's height is fixed by an assumed volume for each oxide, which the added thickness mostly repeats.", "note": "This is one small glass. Its step scatters from glass to glass by 0.6 to 1.2 V, depending on the layer, so only the mean of many is a prediction. A state's shares are as the DFT code divides it among the atoms, and another division would give other shares.", "zero_of_the_shifts": "The blank only adds HfO₂ to HfO₂, which should shift nothing, yet its vacuum step lies 0.21 ± 0.05 V from that of the stack with no layer, for an unknown cause. So the zero of these shifts is unsure by about that much, and those from the blank were mostly more negative than the measured ones. This layer's mean shift is negative from the blank and positive from the stack with no layer, so the calculation doesn't show which way it moves a threshold.", "threshold_shift_of_all_cells_V": {"mean": -0.083, "standard_error": 0.065, "cells": 126, "mean_from_the_stack_with_no_layer": 0.122}, "r2SCAN": {"vacuum_step_hafnia_less_silica_eV": -1.105, "slab_gap_eV": 3.233, "highest_filled_state_shares": {"O": 0.96, "Si": 0.0, "Hf": 0.04, "Ti": 0.0}, "lowest_empty_state_shares": {"O": 0.26, "Si": 0.0, "Hf": 0.1, "Ti": 0.64}, "threshold_shift_V": 0.022, "largest_force_left_eV_per_angstrom": 0.107, "dopants": {"Ti": {"effective_coordination_number": 4.31, "oxygen_bond_angstrom": 1.864, "share_of_its_oxygens_on_Si": 0.29, "share_of_its_oxygens_on_Hf": 0.71}}, "Si_O_Si_bridges": 43, "oxygens_on_one_Si": 10, "O_O_bonds": 0}, "structure_from_the_learned_potentials": {"cell_angstrom": [10.5, 10.5, 28.0], "elements": "O O Si Si Si Si O Si O O O Si O O O O O O O O Si Si Si Si O O O O O O O Si O O O O O O Si O Si O O O Si Si Si Si O O Si Si Si O O O Si O O O O O O Si Si Si O O O O O O Hf O O O Hf O Hf O O Hf Hf O Hf O O O O Hf O Hf Hf O O O O O O O O O O O O O O O O Hf O O Hf Hf O Hf O O O O Hf Hf Hf O Hf Hf Hf Hf O O O O O O Hf O O O O Hf Hf O O Hf Ti O Ti O O O Ti O O Ti O O", "tags": "010000111110011101010010010000100010011011011011111011111011000100110000112111222221222122211122112221212111111212222112121212211211222112112121111111111111", "positions_angstrom": [[1.488, 1.186, 7.052], [3.635, 1.315, 10.232], [5.208, 3.607, 6.396], [2.001, 6.512, 8.617], [0.108, 1.765, 7.747], [2.524, 10.424, 6.826], [8.54, 2.851, 11.459], [6.986, 8.392, 13.913], [4.461, 3.121, 12.063], [3.492, 10.439, 12.662], [6.668, 1.324, 13.0], [10.142, 4.735, 8.047], [2.964, 9.984, 8.345], [7.17, 8.233, 10.58], [4.931, 9.638, 10.237], [7.749, 0.258, 10.809], [0.076, 7.246, 5.253], [6.051, 8.996, 12.739], [6.92, 10.474, 6.265], [3.404, 8.759, 14.757], [5.449, 0.636, 6.599], [6.545, 5.991, 6.538], [4.408, 4.673, 11.701], [3.738, 6.014, 6.261], [5.057, 3.62, 8.013], [6.762, 3.936, 9.979], [7.717, 6.801, 5.782], [5.443, 2.107, 5.92], [2.614, 6.814, 5.429], [1.752, 9.341, 5.895], [2.254, 7.081, 10.097], [5.653, 4.68, 9.076], [9.348, 0.839, 7.238], [1.266, 7.563, 7.621], [4.605, 7.426, 11.324], [9.539, 5.99, 7.226], [3.376, 6.123, 7.846], [2.276, 8.051, 12.548], [8.246, 4.144, 10.553], [9.103, 8.836, 6.368], [2.597, 9.337, 13.49], [0.132, 1.401, 9.365], [10.342, 3.314, 7.266], [4.257, 7.363, 16.788], [7.347, 5.466, 12.925], [9.23, 7.217, 6.182], [2.753, 0.892, 11.538], [4.612, 8.675, 15.829], [4.505, 5.056, 10.125], [9.226, 4.412, 9.331], [0.163, 0.223, 10.539], [4.172, 0.146, 9.224], [3.031, 7.061, 11.519], [8.286, 5.379, 11.62], [7.479, 4.162, 13.937], [1.882, 1.974, 12.399], [5.693, 8.612, 11.203], [7.96, 9.428, 8.462], [1.692, 10.344, 10.837], [9.81, 9.365, 10.205], [6.523, 4.466, 5.97], [3.907, 4.44, 5.833], [3.986, 0.092, 6.079], [8.176, 9.408, 10.034], [1.427, 7.761, 6.004], [8.323, 10.082, 7.036], [5.782, 5.157, 12.524], [3.115, 5.553, 12.166], [5.176, 6.732, 6.071], [1.083, 5.178, 8.657], [6.45, 5.825, 8.189], [5.37, 0.556, 8.218], [5.821, 2.987, 13.592], [9.24, 10.33, 19.226], [7.495, 4.35, 20.925], [0.203, 3.053, 17.36], [8.395, 3.066, 15.636], [6.716, 7.474, 18.092], [7.496, 8.131, 22.304], [0.501, 6.884, 20.722], [3.996, 4.356, 20.934], [5.746, 5.466, 21.208], [3.994, 8.134, 22.31], [5.996, 8.072, 15.182], [5.746, 0.222, 21.216], [0.496, 4.355, 20.934], [9.246, 1.585, 22.697], [4.401, 3.873, 14.627], [2.245, 1.59, 22.704], [3.996, 2.886, 22.328], [5.746, 1.587, 22.694], [0.469, 9.3, 18.697], [7.431, 3.576, 18.752], [9.234, 4.487, 19.184], [2.246, 9.282, 22.741], [2.246, 4.034, 22.747], [9.394, 8.324, 17.695], [1.972, 2.897, 19.06], [9.242, 4.03, 22.746], [0.499, 9.609, 20.924], [3.988, 1.637, 20.741], [2.332, 5.264, 19.128], [2.244, 6.84, 22.688], [1.58, 2.194, 15.162], [7.494, 1.632, 20.739], [9.623, 4.634, 15.223], [8.208, 9.36, 14.265], [5.74, 4.988, 19.091], [7.562, 6.895, 13.583], [3.907, 3.476, 18.843], [0.345, 10.427, 16.867], [3.984, 6.885, 20.724], [7.63, 9.133, 18.706], [0.498, 8.132, 22.309], [5.748, 9.278, 22.736], [2.246, 0.228, 21.222], [7.496, 9.605, 20.918], [1.884, 8.111, 18.065], [5.644, 2.506, 18.458], [3.994, 9.609, 20.924], [9.403, 9.307, 15.932], [0.496, 2.885, 22.329], [6.188, 0.945, 17.148], [9.247, 6.835, 22.676], [1.531, 1.533, 17.511], [9.246, 5.466, 21.208], [2.245, 5.472, 21.213], [2.496, 6.418, 17.496], [6.118, 10.441, 18.969], [5.749, 4.032, 22.747], [3.969, 4.798, 17.224], [9.394, 1.791, 14.3], [5.744, 6.838, 22.675], [0.498, 1.637, 20.741], [7.496, 2.883, 22.325], [1.9, 0.223, 18.993], [6.5, 2.211, 15.459], [9.244, 9.275, 22.734], [3.369, 2.306, 17.079], [5.854, 5.988, 17.338], [9.247, 0.222, 21.217], [7.297, 4.632, 16.961], [7.494, 6.878, 20.72], [2.876, 3.7, 15.642], [0.701, 1.364, 13.709], [4.841, 10.128, 16.447], [0.521, 4.215, 18.734], [10.12, 0.725, 12.011], [0.441, 5.772, 17.588], [1.235, 10.123, 13.988], [8.263, 1.26, 12.239], [1.966, 5.556, 15.596], [7.676, 10.061, 16.868], [0.104, 5.954, 15.769], [10.222, 7.608, 15.242], [8.089, 2.193, 17.481]]}, "structure_after_r2SCAN": {"cell_angstrom": [10.5, 10.5, 28.0], "elements": "O O Si Si Si Si O Si O O O Si O O O O O O O O Si Si Si Si O O O O O O O Si O O O O O O Si O Si O O O Si Si Si Si O O Si Si Si O O O Si O O O O O O Si Si Si O O O O O O Hf O O O Hf O Hf O O Hf Hf O Hf O O O O Hf O Hf Hf O O O O O O O O O O O O O O O O Hf O O Hf Hf O Hf O O O O Hf Hf Hf O Hf Hf Hf Hf O O O O O O Hf O O O O Hf Hf O O Hf Ti O Ti O O O Ti O O Ti O O", "tags": "010000111110011101010010010000100010011011011011111011111011000100110000112111222221222122211122112221212111111212222112121212211211222112112121111111111111", "positions_angstrom": [[1.488, 1.186, 7.052], [3.634, 1.37, 10.172], [5.208, 3.607, 6.396], [2.001, 6.512, 8.617], [0.108, 1.765, 7.747], [2.524, 10.424, 6.826], [8.591, 2.973, 11.492], [6.93, 8.566, 13.894], [4.383, 3.202, 12.085], [3.494, 10.619, 12.627], [6.644, 1.481, 12.961], [10.142, 4.735, 8.047], [2.964, 9.984, 8.345], [7.17, 8.32, 10.621], [4.894, 9.655, 10.244], [7.739, 0.367, 10.772], [0.076, 7.246, 5.253], [5.973, 9.148, 12.731], [6.92, 10.474, 6.265], [3.378, 8.972, 14.728], [5.449, 0.636, 6.599], [6.545, 5.991, 6.538], [4.352, 4.742, 11.677], [3.738, 6.014, 6.261], [5.057, 3.62, 8.013], [6.758, 3.946, 9.991], [7.717, 6.801, 5.782], [5.443, 2.107, 5.92], [2.614, 6.814, 5.429], [1.752, 9.341, 5.895], [2.26, 7.125, 10.084], [5.653, 4.68, 9.076], [9.348, 0.839, 7.238], [1.266, 7.563, 7.621], [4.62, 7.461, 11.338], [9.539, 5.99, 7.226], [3.376, 6.123, 7.846], [2.308, 8.208, 12.514], [8.238, 4.224, 10.554], [9.103, 8.836, 6.368], [2.59, 9.524, 13.442], [0.11, 1.456, 9.368], [10.342, 3.314, 7.266], [4.219, 7.777, 16.839], [7.303, 5.619, 12.863], [9.23, 7.217, 6.182], [2.738, 1.036, 11.493], [4.591, 8.996, 15.794], [4.483, 5.079, 10.096], [9.214, 4.448, 9.323], [0.141, 0.303, 10.563], [4.172, 0.146, 9.224], [3.028, 7.16, 11.513], [8.234, 5.518, 11.552], [7.483, 4.347, 13.886], [1.833, 2.122, 12.313], [5.681, 8.671, 11.216], [7.96, 9.428, 8.462], [1.677, 10.447, 10.846], [9.794, 9.442, 10.234], [6.523, 4.466, 5.97], [3.907, 4.44, 5.833], [3.986, 0.092, 6.079], [8.166, 9.489, 10.039], [1.427, 7.761, 6.004], [8.323, 10.082, 7.036], [5.759, 5.222, 12.451], [3.081, 5.648, 12.157], [5.176, 6.732, 6.071], [1.083, 5.178, 8.657], [6.45, 5.825, 8.189], [5.37, 0.556, 8.218], [5.825, 3.157, 13.571], [9.172, 10.76, 19.128], [7.425, 4.89, 20.809], [0.036, 3.413, 17.245], [8.432, 3.363, 15.625], [6.737, 7.839, 17.96], [7.426, 8.671, 22.188], [0.43, 7.425, 20.606], [3.925, 4.896, 20.818], [5.676, 6.007, 21.092], [3.924, 8.674, 22.194], [5.952, 8.274, 15.187], [5.676, 0.763, 21.1], [0.425, 4.895, 20.818], [9.175, 2.125, 22.581], [4.418, 4.114, 14.584], [2.174, 2.13, 22.588], [3.925, 3.426, 22.212], [5.676, 2.127, 22.578], [0.418, 9.719, 18.633], [7.348, 3.983, 18.681], [9.16, 4.914, 19.083], [2.176, 9.822, 22.625], [2.175, 4.575, 22.631], [9.344, 8.715, 17.673], [1.88, 3.363, 18.887], [9.172, 4.571, 22.63], [0.428, 10.149, 20.808], [3.918, 2.177, 20.625], [2.248, 5.742, 19.017], [2.174, 7.38, 22.572], [1.558, 2.518, 15.086], [7.424, 2.173, 20.623], [9.636, 4.901, 15.065], [8.135, 9.561, 14.208], [5.674, 5.434, 18.977], [7.451, 7.054, 13.534], [3.838, 3.907, 18.742], [0.273, 10.806, 16.775], [3.913, 7.425, 20.608], [7.576, 9.514, 18.663], [0.427, 8.672, 22.193], [5.677, 9.818, 22.62], [2.175, 0.768, 21.106], [7.425, 10.145, 20.802], [1.781, 8.526, 17.906], [5.565, 2.926, 18.378], [3.924, 10.15, 20.808], [9.326, 9.652, 15.896], [0.425, 3.426, 22.213], [6.126, 1.316, 17.1], [9.176, 7.375, 22.56], [1.439, 1.943, 17.375], [9.175, 6.006, 21.092], [2.175, 6.012, 21.097], [2.424, 6.836, 17.365], [6.028, 10.83, 18.894], [5.678, 4.572, 22.631], [3.895, 5.189, 17.099], [9.386, 1.965, 14.326], [5.674, 7.378, 22.559], [0.427, 2.177, 20.626], [7.425, 3.424, 22.209], [1.831, 0.676, 18.89], [6.521, 2.486, 15.406], [9.174, 9.816, 22.618], [3.312, 2.686, 16.996], [5.837, 6.384, 17.204], [9.177, 0.762, 21.101], [7.26, 4.979, 16.853], [7.424, 7.419, 20.604], [2.859, 4.073, 15.547], [0.69, 1.579, 13.688], [4.834, 10.485, 16.299], [0.423, 4.633, 18.599], [10.092, 0.82, 12.028], [0.376, 6.12, 17.403], [1.249, 10.339, 13.953], [8.24, 1.366, 12.225], [1.965, 5.952, 15.436], [7.611, 10.424, 16.811], [0.094, 6.266, 15.573], [10.129, 7.935, 15.203], [8.009, 2.548, 17.476]]}, "run_times": ["melt and quench of 2 cells with the learned potential PET-MAD, 64 runs (156 atoms): 2,020 to 5,730 s each on 4 vCPUs (AMD EPYC, Intel Xeon).", "r²SCAN relaxation, 128 runs (156 atoms): 102 to 724 s each on 16 vCPUs (AMD EPYC, Intel Xeon).", "HSE06 single point, 4 runs (156 atoms): 364 to 575 s each on 16 vCPUs (AMD EPYC)."]}